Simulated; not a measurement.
{"material": "Cmcm Nb₂B₃(010) on Pbcn W₂C(010)", "family": "joints between two conductors", "design": {"substrate": "W2C", "film": "Nb2B3", "fit": 1}, "method": "One abrupt interface between two stoichiometric slabs in vacuum, at 0 K, with the film strained to the substrate. Indices are on the axes of each space group's standard setting. Each crystal was relaxed beforehand in r²SCAN+rVV10 in VASP. The learned potential PET-MAD ranked its faces and endings, and with D3 chose the arrangement, and but for magnetic metals and some other magnets set the film's thinning and inner displacements and each slab's far face, which DFT holds as they are. r²SCAN+rVV10 in our DFT code (PAW, 480 eV, dipole correction) relaxed up to 6 Å on each side of the interface, and the same atoms of each slab alone, for up to three pairs of endings. The values are those of the pair with the highest work of separation less the cost of its two cuts, which is the potential's less what the bare slabs gain in DFT.", "check_against_measurements": {"summary": "The works were compared with published values for 30 pairs. The 6 pairs of solid elements, whose values rest on estimated surface energies, were 0.27 J/m² off (root mean square), but the 24 of a metal on a carbide, nitride or boride, mostly measured as liquid drops and then raised by 28% (the median by which the solid metals' calculated surface energies exceed their liquids' measured surface tensions), were 1.3 J/m² too high on average, and their differences hardly beat predicting none (1.15 against 1.26 J/m²). The work functions of 41 faces, nearly all of elements, were 0.31 eV off, and 0.11 eV too low on average. Works between other compounds, and the distance, are unchecked. About a fifth of the library was added after this comparison: most of its magnets, ordered alloys and semimetals, every crystal of over 24 atoms, and those with Pr, Nd or a noble gas.", "properties": {"work of separation": {"bar": "missed, with an error in a change of 1.18 J/m², against a bar of 0.45 and 1.44 for predicting no change", "least_change_taken_as_resolved": "1.45 J/m²"}, "contact potential": {"bar": "missed, with an error in a change of 0.41 eV, against a bar of 0.30 and 0.82 for predicting no change", "least_change_taken_as_resolved": "0.45 eV"}}}, "warnings": ["Nothing tests how far the two crystals would react in time, or whether this interface could be grown. Other faces, endings or oxygen contents can give very different values."], "substrate": {"formula": "W2C", "space_group": "Pbcn", "lattice_lengths_A": [4.705, 6.063, 5.194], "face": "(010)", "cells_in_the_ending": 1, "outer_planes_before_relaxing": "W₂C, W₂C at 1.6 Å", "on_the_relaxed_bare_face": "each element's outermost atom lies at a depth of 0.0 Å for C and 0.3 Å for W", "bare_work_function_eV": 4.76}, "film": {"formula": "Nb2B3", "space_group": "Cmcm", "lattice_lengths_A": [3.302, 19.476, 3.123], "face": "(010)", "cells_in_the_ending": 1, "outer_planes_before_relaxing": "Nb, B at 0.7 Å, B at 1.7 Å, Nb at 2.6 Å", "on_the_relaxed_bare_face": "each element's outermost atom lies at a depth of 0.0 Å for Nb and 0.7 Å for B", "note": "The lattice lengths are the unstrained crystal's, and the bare levels the strained film's.", "bare_work_function_eV": 4.16}, "fit": "7 cells of Nb₂B₃(010) on 3 of W₂C(010), with [102] along [10-1], in 73.3 Å² and 212 atoms; the film is strained by +4.2% and −2.6% in the plane and −0.5% along its normal", "values": {"work_of_separation_J_per_m2": 4.82, "shortest_distance_across_A": 2.19, "contact_potential_eV": -0.59}, "standard_errors": {}, "definitions": {"work_of_separation_J_per_m2": "The energy to part the interface into two relaxed slabs, with the film still strained.", "shortest_distance_across_A": "The shortest distance between an atom of the substrate and one of the film.", "contact_potential_eV": "The film's work function less the substrate's, on the bare faces that join."}, "search": ["the learned potential PET-MAD, with D3's dispersion, relaxed 32 placings of 2 pairs of endings, and has a work of separation of 5.13 J/m² for this one", "W₂C ends, before relaxing and in one cell of its face, in W₂C, W₂C at 1.6 Å", "Nb₂B₃ ends, before relaxing and in one cell of its face, in Nb, B at 0.7 Å, B at 1.7 Å, Nb at 2.6 Å"], "other_endings": ["in the same DFT with W₂C ending in W₂C, W₂C at 1.5 Å, which ranks 0.41 J/m² behind: contact potential −0.27 eV and work of separation 4.41 J/m², with a bare work function of 4.43 eV for W₂C and Nb–C nearest across (its joined cell's furthest atom, of W, moved 0.32 Å)"], "bonding": "shortest distance across 2.19 Å (Nb–C, the film's atom first); contacts within 1.17 times their covalent radii and 0.7 Å of both atoms' shortest: Nb–C 5.5 per nm² at 2.19–2.43 Å, Nb–W 12.3 per nm² at 2.55–3.13 Å, B–W 2.7 per nm² at 2.63–2.65 Å", "structure": {"cell_A": [[4.705, 5.194, 0.0], [-9.41, 5.194, 0.0], [0.0, 0.0, 43.2]], "symbols": "C W W W W C C W W W W C C W W W W C C W W W W C C W W W W C C W W W W C C W W W W C C W W W W C C W W W W C C W W W W C C W W W W C C W W W W C Nb B B Nb B B Nb B B Nb Nb B B Nb B B Nb B B Nb Nb B B Nb B B Nb B B Nb Nb B B Nb B B Nb B B Nb Nb B B Nb B B Nb B B Nb Nb B B Nb B B Nb B B Nb Nb B B Nb B B Nb B B Nb Nb B B Nb B B Nb B B Nb Nb B B Nb B B Nb B B Nb Nb B B Nb B B Nb B B Nb Nb B B Nb B B Nb B B Nb Nb B B Nb B B Nb B B Nb Nb B B Nb B B Nb B B Nb Nb B B Nb B B Nb B B Nb", "substrate_atoms": 72, "positions_from_the_learned_potential_A": [[-2.36, 9.09, 6.52], [-3.34, 7.39, 6.81], [-1.36, 5.59, 6.81], [-8.22, 4.77, 8.16], [-1.19, 8.2, 8.16], [-4.71, 6.49, 8.15], [-4.7, 9.09, 9.67], [-1.2, 5.62, 9.68], [-3.5, 7.36, 9.68], [-1.14, 8.21, 11.19], [-8.27, 4.77, 11.19], [-2.35, 6.49, 11.22], [-2.38, 9.1, 12.67], [-3.58, 7.36, 12.71], [-1.13, 5.62, 12.71], [-8.22, 4.76, 14.24], [-1.2, 8.19, 14.14], [-4.74, 6.49, 14.24], [-4.68, 9.09, 15.79], [-1.18, 5.66, 15.75], [-3.53, 7.33, 15.75], [-1.24, 8.22, 16.95], [-8.16, 4.62, 17.37], [-2.35, 6.49, 17.44], [2.35, 3.9, 6.52], [1.37, 2.19, 6.81], [-6.07, 5.59, 6.81], [1.19, 4.77, 8.16], [-5.9, 8.2, 8.16], [-0.0, 1.29, 8.15], [-0.0, 3.89, 9.67], [-5.91, 5.62, 9.68], [1.2, 2.17, 9.68], [-5.84, 8.21, 11.19], [1.14, 4.77, 11.19], [-7.06, 6.49, 11.22], [2.35, 3.9, 12.68], [1.15, 2.18, 12.73], [-5.87, 5.62, 12.69], [1.18, 4.75, 14.21], [-5.89, 8.23, 14.21], [0.0, 1.3, 14.24], [-0.03, 3.89, 15.78], [-5.95, 5.6, 15.73], [1.11, 2.11, 15.85], [-6.05, 8.16, 17.05], [1.34, 4.84, 17.03], [-7.15, 6.43, 17.37], [-2.36, 3.9, 6.52], [-3.34, 2.19, 6.81], [3.34, 5.59, 6.81], [-3.51, 4.77, 8.16], [-1.19, 3.01, 8.16], [-0.0, 6.49, 8.15], [-4.7, 3.89, 9.67], [3.5, 5.62, 9.68], [-3.5, 2.17, 9.68], [-1.14, 3.02, 11.19], [-3.57, 4.77, 11.19], [-2.35, 1.3, 11.22], [-2.32, 3.89, 12.67], [-3.54, 2.18, 12.69], [3.56, 5.61, 12.73], [-3.5, 4.8, 14.15], [-1.19, 3.03, 14.24], [0.03, 6.49, 14.23], [-4.71, 3.9, 15.56], [3.6, 5.69, 15.84], [-3.46, 2.21, 15.72], [-1.23, 3.18, 17.38], [-3.47, 4.78, 16.96], [-2.27, 1.37, 17.34], [-4.67, 3.9, 36.68], [-1.98, 7.99, 36.0], [-6.35, 4.28, 35.07], [-0.3, 7.62, 34.15], [-6.35, 4.28, 33.28], [-1.98, 7.99, 32.39], [-4.67, 3.91, 31.54], [-1.98, 7.99, 30.62], [-6.35, 4.28, 29.66], [-0.3, 7.62, 28.95], [-6.35, 4.28, 27.08], [-0.3, 7.62, 26.37], [-4.67, 3.91, 25.42], [-1.98, 7.99, 24.49], [-4.67, 3.9, 23.64], [-0.3, 7.62, 22.76], [-3.0, 3.52, 21.86], [-0.29, 7.62, 20.96], [-4.67, 3.91, 20.06], [-3.37, 2.03, 19.1], [-8.03, 4.65, 36.68], [-5.34, 8.73, 36.0], [4.41, 5.02, 35.07], [-3.66, 8.36, 34.15], [4.4, 5.02, 33.28], [-5.34, 8.73, 32.39], [-8.03, 4.65, 31.54], [-5.34, 8.73, 30.62], [4.4, 5.02, 29.66], [-3.66, 8.36, 28.95], [4.4, 5.02, 27.08], [-3.66, 8.36, 26.37], [-8.03, 4.65, 25.42], [-5.34, 8.73, 24.49], [-8.03, 4.65, 23.64], [-3.66, 8.37, 22.76], [-6.34, 4.29, 21.86], [-3.65, 8.37, 20.99], [-7.99, 4.65, 19.95], [-2.02, 7.9, 19.36], [2.72, 5.39, 36.68], [0.71, 4.28, 36.0], [1.04, 5.76, 35.07], [2.39, 3.91, 34.15], [1.04, 5.76, 33.28], [0.71, 4.28, 32.39], [2.72, 5.39, 31.54], [0.71, 4.28, 30.62], [1.04, 5.76, 29.66], [2.38, 3.91, 28.95], [1.04, 5.76, 27.08], [2.39, 3.91, 26.37], [2.72, 5.39, 25.42], [0.71, 4.28, 24.49], [2.73, 5.39, 23.64], [2.39, 3.91, 22.77], [4.43, 5.04, 21.87], [2.39, 3.91, 21.0], [2.74, 5.39, 20.12], [-5.33, 8.77, 19.4], [-0.64, 6.13, 36.68], [-2.65, 5.02, 36.0], [-2.32, 6.5, 35.07], [-0.97, 4.65, 34.15], [-2.32, 6.5, 33.28], [-2.65, 5.02, 32.39], [-0.64, 6.13, 31.54], [-2.65, 5.02, 30.62], [-2.32, 6.5, 29.66], [-0.98, 4.65, 28.95], [-2.32, 6.5, 27.08], [-0.98, 4.65, 26.37], [-0.64, 6.13, 25.42], [-2.65, 5.02, 24.49], [-0.63, 6.13, 23.64], [-0.97, 4.64, 22.76], [1.05, 5.77, 21.89], [-0.98, 4.63, 20.99], [-0.61, 6.12, 20.15], [0.7, 4.24, 19.39], [-4.0, 6.87, 36.68], [-6.02, 5.76, 36.0], [-5.68, 7.25, 35.07], [-4.33, 5.39, 34.15], [-5.68, 7.24, 33.28], [-6.01, 5.76, 32.39], [-4.0, 6.87, 31.54], [-6.01, 5.76, 30.62], [-5.68, 7.25, 29.66], [-4.34, 5.39, 28.95], [-5.68, 7.25, 27.08], [-4.34, 5.39, 26.37], [-4.0, 6.87, 25.42], [-6.01, 5.76, 24.49], [-4.0, 6.87, 23.64], [-4.33, 5.39, 22.76], [-2.32, 6.5, 21.92], [-4.35, 5.38, 20.96], [-4.03, 6.88, 20.14], [-2.62, 5.1, 19.36], [2.05, 2.42, 36.68], [0.03, 1.31, 36.0], [0.37, 2.79, 35.07], [-7.69, 6.13, 34.15], [0.37, 2.79, 33.28], [0.03, 1.31, 32.39], [2.05, 2.42, 31.54], [0.03, 1.31, 30.62], [0.37, 2.79, 29.66], [-7.7, 6.13, 28.95], [0.37, 2.79, 27.08], [-7.7, 6.13, 26.37], [2.05, 2.42, 25.42], [0.04, 1.31, 24.49], [2.04, 2.42, 23.64], [-7.7, 6.13, 22.73], [-5.69, 7.23, 21.89], [-7.68, 6.13, 20.9], [2.04, 2.43, 20.11], [-5.97, 5.77, 19.09], [-1.31, 3.16, 36.68], [-3.33, 2.05, 36.0], [-2.99, 3.54, 35.07], [-1.65, 1.68, 34.15], [-2.99, 3.53, 33.28], [-3.33, 2.05, 32.39], [-1.31, 3.16, 31.54], [-3.33, 2.05, 30.62], [-2.99, 3.54, 29.66], [-1.65, 1.68, 28.95], [-2.99, 3.54, 27.08], [-1.65, 1.68, 26.37], [-1.31, 3.16, 25.42], [-3.32, 2.05, 24.49], [-1.31, 3.16, 23.64], [-1.64, 1.69, 22.73], [0.36, 2.78, 21.87], [-1.65, 1.69, 20.9], [-1.35, 3.16, 19.94], [0.05, 1.31, 19.15]], "relaxed_positions_A": [[-2.36, 9.09, 6.52], [-3.34, 7.39, 6.81], [-1.36, 5.59, 6.81], [-8.22, 4.77, 8.16], [-1.19, 8.2, 8.16], [-4.71, 6.49, 8.15], [-4.7, 9.09, 9.67], [-1.2, 5.62, 9.68], [-3.5, 7.36, 9.68], [-1.14, 8.21, 11.19], [-8.27, 4.77, 11.19], [-2.35, 6.49, 11.22], [-2.38, 9.09, 12.67], [-3.57, 7.36, 12.7], [-1.14, 5.62, 12.7], [-8.21, 4.78, 14.26], [-1.21, 8.19, 14.17], [-4.73, 6.5, 14.24], [-4.68, 9.08, 15.78], [-1.2, 5.63, 15.72], [-3.51, 7.35, 15.73], [-1.26, 8.22, 17.0], [-8.16, 4.61, 17.38], [-2.35, 6.49, 17.46], [2.35, 3.9, 6.52], [1.37, 2.19, 6.81], [-6.07, 5.59, 6.81], [1.19, 4.77, 8.16], [-5.9, 8.2, 8.16], [-0.0, 1.29, 8.15], [-0.0, 3.89, 9.67], [-5.91, 5.62, 9.68], [1.2, 2.17, 9.68], [-5.84, 8.21, 11.19], [1.14, 4.77, 11.19], [-7.06, 6.49, 11.22], [2.35, 3.9, 12.68], [1.16, 2.18, 12.73], [-5.88, 5.62, 12.71], [1.19, 4.77, 14.22], [-5.89, 8.22, 14.22], [0.0, 1.3, 14.24], [-0.03, 3.9, 15.78], [-5.92, 5.62, 15.77], [1.1, 2.12, 15.86], [-6.05, 8.18, 17.07], [1.34, 4.82, 17.06], [-7.12, 6.42, 17.38], [-2.36, 3.9, 6.52], [-3.34, 2.19, 6.81], [3.34, 5.59, 6.81], [-3.51, 4.77, 8.16], [-1.19, 3.01, 8.16], [-0.0, 6.49, 8.15], [-4.7, 3.89, 9.67], [3.5, 5.62, 9.68], [-3.5, 2.17, 9.68], [-1.14, 3.02, 11.19], [-3.57, 4.77, 11.19], [-2.35, 1.3, 11.22], [-2.33, 3.89, 12.67], [-3.53, 2.17, 12.71], [3.55, 5.62, 12.73], [-3.5, 4.8, 14.17], [-1.2, 3.01, 14.26], [0.03, 6.49, 14.23], [-4.7, 3.9, 15.59], [3.61, 5.67, 15.86], [-3.48, 2.18, 15.75], [-1.23, 3.17, 17.39], [-3.45, 4.77, 17.02], [-2.3, 1.38, 17.36], [-4.67, 3.9, 36.78], [-1.98, 7.98, 36.11], [-6.35, 4.27, 35.17], [-0.3, 7.61, 34.25], [-6.35, 4.27, 33.39], [-1.98, 7.98, 32.49], [-4.67, 3.9, 31.64], [-1.98, 7.98, 30.72], [-6.35, 4.27, 29.76], [-0.31, 7.61, 29.05], [-6.35, 4.27, 27.18], [-0.3, 7.61, 26.47], [-4.67, 3.9, 25.52], [-1.98, 7.98, 24.6], [-4.67, 3.9, 23.72], [-0.3, 7.61, 22.84], [-3.0, 3.51, 21.92], [-0.29, 7.62, 21.02], [-4.67, 3.9, 20.11], [-3.38, 2.02, 19.15], [-8.03, 4.64, 36.78], [-5.34, 8.72, 36.11], [4.4, 5.01, 35.17], [-3.66, 8.35, 34.25], [4.4, 5.01, 33.39], [-5.34, 8.72, 32.49], [-8.03, 4.64, 31.64], [-5.34, 8.72, 30.72], [4.4, 5.01, 29.76], [-3.67, 8.35, 29.05], [4.4, 5.02, 27.18], [-3.67, 8.35, 26.47], [-8.03, 4.64, 25.52], [-5.34, 8.72, 24.6], [-8.02, 4.65, 23.72], [-3.66, 8.37, 22.84], [-6.34, 4.29, 21.92], [-3.65, 8.37, 21.05], [-7.98, 4.64, 20.02], [-2.03, 7.9, 19.41], [2.72, 5.38, 36.78], [0.7, 4.27, 36.11], [1.04, 5.76, 35.17], [2.39, 3.9, 34.25], [1.04, 5.76, 33.39], [0.7, 4.27, 32.49], [2.72, 5.39, 31.64], [0.7, 4.27, 30.72], [1.04, 5.76, 29.76], [2.38, 3.9, 29.05], [1.04, 5.76, 27.18], [2.38, 3.9, 26.47], [2.72, 5.39, 25.52], [0.71, 4.27, 24.6], [2.73, 5.39, 23.72], [2.39, 3.9, 22.84], [4.43, 5.03, 21.93], [2.39, 3.9, 21.05], [2.74, 5.39, 20.16], [-5.32, 8.76, 19.44], [-0.64, 6.13, 36.78], [-2.66, 5.01, 36.11], [-2.32, 6.5, 35.17], [-0.97, 4.64, 34.25], [-2.32, 6.5, 33.39], [-2.66, 5.01, 32.49], [-0.64, 6.13, 31.64], [-2.66, 5.01, 30.72], [-2.32, 6.5, 29.76], [-0.98, 4.64, 29.05], [-2.32, 6.5, 27.18], [-0.98, 4.64, 26.47], [-0.64, 6.13, 25.52], [-2.65, 5.01, 24.6], [-0.63, 6.13, 23.72], [-0.98, 4.63, 22.83], [1.06, 5.77, 21.95], [-0.99, 4.63, 21.05], [-0.6, 6.12, 20.19], [0.68, 4.24, 19.44], [-4.0, 6.87, 36.78], [-6.02, 5.76, 36.11], [-5.68, 7.24, 35.17], [-4.34, 5.38, 34.25], [-5.68, 7.24, 33.39], [-6.02, 5.75, 32.49], [-4.0, 6.87, 31.64], [-6.02, 5.76, 30.72], [-5.68, 7.24, 29.76], [-4.34, 5.39, 29.05], [-5.68, 7.24, 27.18], [-4.34, 5.39, 26.47], [-4.0, 6.87, 25.52], [-6.01, 5.76, 24.6], [-4.0, 6.87, 23.72], [-4.34, 5.38, 22.84], [-2.32, 6.5, 21.98], [-4.35, 5.38, 21.02], [-4.04, 6.88, 20.19], [-2.62, 5.09, 19.41], [2.05, 2.42, 36.78], [0.03, 1.3, 36.11], [0.37, 2.79, 35.17], [-7.7, 6.13, 34.25], [0.37, 2.79, 33.39], [0.03, 1.3, 32.49], [2.05, 2.42, 31.64], [0.03, 1.3, 30.72], [0.37, 2.79, 29.76], [-7.7, 6.13, 29.05], [0.37, 2.79, 27.18], [-7.7, 6.13, 26.47], [2.05, 2.42, 25.52], [0.03, 1.3, 24.6], [2.04, 2.42, 23.72], [-7.7, 6.13, 22.82], [-5.69, 7.23, 21.95], [-7.67, 6.12, 20.96], [2.04, 2.42, 20.16], [-5.97, 5.77, 19.14], [-1.31, 3.16, 36.78], [-3.33, 2.04, 36.11], [-2.99, 3.53, 35.17], [-1.65, 1.67, 34.25], [-2.99, 3.53, 33.39], [-3.33, 2.04, 32.49], [-1.31, 3.16, 31.64], [-3.33, 2.05, 30.72], [-2.99, 3.53, 29.76], [-1.65, 1.68, 29.05], [-2.99, 3.53, 27.18], [-1.65, 1.68, 26.47], [-1.31, 3.16, 25.52], [-3.33, 2.05, 24.6], [-1.32, 3.15, 23.72], [-1.65, 1.68, 22.82], [0.35, 2.77, 21.93], [-1.67, 1.69, 20.96], [-1.36, 3.16, 20.01], [0.05, 1.31, 19.21]], "largest_force_eV_per_A": 0.056}, "run_times": ["structure search with the learned potential PET-MAD and D3 (212 atoms): 388 s on 16 vCPUs (AMD EPYC).", "r²SCAN+rVV10 relaxation of a slab in our DFT code, 5 runs (72 to 212 atoms): 75 to 910 s each on 16 vCPUs (AMD EPYC, Intel Xeon).", "r²SCAN+rVV10 single point of a slab in our DFT code, 2 runs (212 atoms): 273 to 290 s each on 60 vCPUs (AMD EPYC).", "r²SCAN+rVV10 single point of a slab in our DFT code, 3 runs (72 to 140 atoms): 47 to 186 s each on 16 vCPUs (AMD EPYC)."]}